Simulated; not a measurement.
{"formula": "AgGaTe2", "space_group": "P-4m2", "property": "infrared spectrum", "method": {"name": "r²SCAN+rVV10, from the harmonic vibrations at Γ and the Born charges, with the response to a field in r²SCAN", "program": "dft", "known_error": "In our tests of r²SCAN on 200 measured infrared and Raman lines of 41 crystals, half of the frequencies were within 1.6% and nine in ten within 7%, soft ones worst, but no intensity was compared with a measurement."}, "notes": ["By symmetry, the optical modes are A1, seen in Raman spectra alone; and 2B2 + 3E, seen in both Raman and infrared spectra.", "Only a few kinds of bond are examined in naming a mode's motion, so it may also stretch others.", "The lines are at their harmonic, transverse frequencies. Stability away from Γ wasn't calculated. Intensities are areas, averaged over directions and for a mole of the formula as it's written. A relative one has the largest as 100, and is null where symmetry forbids the line. Brackets give the direction of the field that is absorbed. Only the main shares of the kinetic energy are given.", "The remaining notes are on the crystal's structure and ground state.", "r²SCAN+rVV10 puts Cu's and Ag's filled d levels too high, so such a compound's gap is typically 0.6 to 1.1 eV too narrow, and can close."], "caution": "Some of these results are doubtful; see the notes after them.", "values": {"infrared_active_lines": 5, "strongest_line_cm-1": null}, "structure": {"cell": {"a": 4.306, "c": 6.51}, "sites": [["Ag", "1a", 0, 0, 0], ["Ga", "1c", 0.5, 0.5, 0.5], ["Te", "2g", 0, 0.5, 0.262]], "relaxed_in": "r²SCAN+rVV10", "starting_structure": "a calculated one from the Materials Project"}, "ground_state": {"method": "r²SCAN+rVV10", "program": "dft", "energy_above_hull_meV_per_atom": 32, "magnetic_order": "none"}, "notes_on_the_results": {"notes": ["In r²SCAN+rVV10 the gap is only 0.09 eV, under our limit of 0.1 eV, below which the response to a field may not be converged. So the spectrum's numbers are only as calculated, and none but the number of lines counts as a value.", "The Born charges, as means over directions and each element's atoms, are 1.15 for Ag, 2.62 for Ga and −1.88 for Te. A line's dipole needn't follow from the mean Born charges, since their principal values run from 2.03 to 2.91 for Ga and from −3.04 to −1.00 for Te.", "The highest longitudinal wave lies at 232 cm⁻¹.", "Spin–orbit coupling closes the gap in r²SCAN+rVV10, so these values, which leave it out, may be far off.", "The remaining notes are on the crystal's structure and ground state.", "The crystal lies 32 meV per atom above another structure of this formula, a measured one (COD 1509354) in space group I-42d."]}, "run_times": {"this_property": ["r²SCAN+rVV10 finite-difference Γ-point phonons with their ground state (4 atoms, 288 k-points): 21 s on 16 vCPUs (AMD EPYC).", "r²SCAN DFPT permittivity and Born charges with their ground state (4 atoms, 288 k-points, 3,179-point k-mesh for the density and further k-points of its own for the field's response): 89 s on 4 vCPUs (AMD EPYC).", "Together these used 12 vCPU-minutes."]}}